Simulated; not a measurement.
{"formula": "Li2TcGaH6", "space_group": "Cm", "property": "orbital make-up of the electronic states", "method": {"name": "r²SCAN, with Löwdin's projections of the states", "program": "our DFT code", "known_error": "In our tests on 61 crystals, our DFT code and VASP agreed within 0.05 eV on a centre and 1 point on a share nine times in ten, but another choice of orbitals often changes a share by 10 to 60% of itself, and typically moves a centre by 0.1 eV, or by 0.3 for an early metal's d and 0.7 for a metal's p."}, "notes": ["Our DFT code projects the states on free atoms' orbitals, made orthogonal by Löwdin's method, and our own script averages over energy, so counts and shares are approximate.", "A shell's centre is the mean energy of the middle 80% of its filled states, over all its element's atoms, and its marks are the means around their 10% and 90% points. Its count includes its share of the bonds, so a formally empty shell has one too.", "Energies are from the valence-band top, and states are counted down to −12 eV, or −17 for Ga 4s and Ga 4p. A shell may have gaps between its marks, so its centre is a mean and needn't be a level. Weight in a distant band can pull a mark far out, and the centre too.", "The shares of the highest filled and the lowest empty state are means over any states that are degenerate with them. Those within 0.3 eV can differ, since a flatter band nearby can outweigh that state.", "The rest of the states lies in shells that aren't named, such as most elements' outer s, or in no orbital, as between the atoms. Most metals' empty p shells aren't projected on, so their neighbours' counts and shares take in part of that weight.", "The remaining notes are on the crystal's structure and ground state.", "The gap in r²SCAN is typically 20 to 30% too narrow, by our tests."], "structure": {"cell": {"a": 5.083, "b": 8.958, "c": 4.802, "beta": 102.43}, "sites": [["Li", "4b", 0, 0.1679, 0], ["Tc", "2a", 0.4717, 0, 0.9517], ["Ga", "2a", 0.4137, 0, 0.4367], ["H", "2a", 0.1408, 0, 0.8305], ["H", "2a", 0.7221, 0, 0.7624], ["H", "4b", 0.1839, 0.3793, 0.1787], ["H", "4b", 0.3787, 0.1651, 0.7865]], "relaxed_in": "r²SCAN", "starting_structure": "a calculated one from the Alexandria database"}, "values": {"filled_shells": {"Tc 4d": {"electrons_per_atom": 6.4, "centre_eV": -2.27, "lower_mark_eV": -4.5, "upper_mark_eV": -0.3}, "Ga 4s": {"electrons_per_atom": 1.3, "centre_eV": -5.07, "lower_mark_eV": -7.6, "upper_mark_eV": -2.2}, "Ga 4p": {"electrons_per_atom": 1.7, "centre_eV": -2.54, "lower_mark_eV": -5.6, "upper_mark_eV": -0.3}, "H 1s": {"electrons_per_atom": 1.2, "centre_eV": -3.82, "lower_mark_eV": -6.4, "upper_mark_eV": -2.2}}, "shares_within_0.3_eV_of_the_valence_band_top_percent": {"Tc 4d": 70, "Ga 4p": 19, "H 1s": 5, "Ga 4s": 1, "the rest": 6}, "shares_within_0.3_eV_of_the_conduction_band_bottom_percent": {"Tc 4d": 42, "Ga 4p": 34, "H 1s": 12, "Ga 4s": 4, "the rest": 9}, "shares_of_the_highest_filled_state_percent": {"Ga 4p": 47, "Tc 4d": 38, "H 1s": 7, "Ga 4s": 2, "the rest": 6}, "shares_of_the_lowest_empty_state_percent": {"Tc 4d": 49, "Ga 4p": 32, "H 1s": 9, "Ga 4s": 3, "the rest": 7}}, "ground_state": {"method": "r²SCAN", "program": "our DFT code", "energy_above_hull_meV_per_atom": 38, "magnetic_order": "none"}, "notes_on_the_results": {"notes": ["The remaining notes are on the crystal's structure and ground state.", "The crystal's relaxation began in space group P1 with 10 atoms in the primitive cell, and ended within 0.03 Å of the higher symmetry of space group Cm."]}, "run_times": {"this_property": ["Our DFT code, r²SCAN single point with density of states (10 atoms, 6×6×6 k-mesh, 2,028-point k-mesh for the density of states): 33 s on 16 vCPUs (Intel Xeon)."]}}